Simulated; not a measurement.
{"formula": "Co4Si", "space_group": "P-1", "property": "magnetic ground state among collinear orders", "method": {"name": "r²SCAN", "program": "dft", "known_error": "On metals of V to Ni other than oxides and halides in our tests, it told rightly whether a magnet has a net moment or is an antiferromagnet in 82 of 96, made strong magnets' net moments 14% too large on average, and gave moments to 13 of 22 that have no magnetic order. Its competing phases and elements may have used any of our builds. Put on one zero, their energies agreed within 0.13 meV per atom in nine of ten, but about one magnetic run in fifty ended in another state."}, "notes": ["The moments are spins alone, and a site's is that within a sphere whose radius is about 0.4 of its atom's shortest bond.", "A label such as Co1 counts that element's sites, in the structure's order.", "Moments that are too large can reverse the polarisation's sign, as they do in iron.", "r²SCAN puts the magnetic metals Cr, Fe and Co too low in energy beside many of their compounds, so one that has been made can seem unstable, most of all where that element is among its competing phases.", "In our tests r²SCAN made most magnetic metals' net moments too large, a few by over half. A weak moment can be several times too large, and even a large one may not be real."], "caution": "Some of these results are doubtful; see the notes after them.", "structure": {"cell": {"a": 4.305, "b": 6.491, "c": 8.39, "alpha": 104.85, "beta": 90.12, "gamma": 109.36}, "sites": [["Co", "2i", 0.004, 0.349, 0.374], ["Co", "2i", 0.0875, 0.8554, 0.1241], ["Co", "2i", 0.1135, 0.5452, 0.8751], ["Co", "2i", 0.195, 0.0522, 0.6206], ["Co", "2i", 0.2192, 0.7524, 0.3776], ["Co", "2i", 0.2916, 0.2592, 0.1215], ["Co", "2i", 0.3131, 0.95, 0.8768], ["Co", "2i", 0.389, 0.4473, 0.6245], ["Si", "2i", 0.402, 0.1534, 0.3665], ["Si", "2i", 0.4874, 0.6583, 0.1281]], "relaxed_in": "r²SCAN", "starting_structure": "a calculated one from the Alexandria database"}, "values": {"magnetic_order": "ferromagnetic", "kind_of_order_is_decided_in_this_method": true, "net_moment_μB_per_formula_unit": 6.16, "magnetisation_T": 1.35, "site_moments_μB": {"Co1": 1.76, "Co2": 1.66, "Co3": 1.65, "Co4": 1.62, "Co5": 1.69, "Co6": 1.54, "Co7": 1.67, "Co8": 1.69, "Si1": -0.07, "Si2": -0.07}, "spin_polarisation_at_fermi_level_percent": -56, "list_of_orders": [{"order": "parallel spins", "energy_meV_per_magnetic_atom": 0}, {"order": "spins opposed in none of the Co4–Co8 pairs at 2.41 Å, none of the Co2–Co6 pairs at 2.42 Å, all of the Co4–Co4 pairs at 2.43 Å and none of the Co3–Co3 pairs at 2.44 Å", "energy_meV_per_magnetic_atom": 57}, {"order": "spins opposed in none of the Co4–Co8 pairs at 2.41 Å, all of the Co2–Co6 pairs at 2.42 Å, none of the Co4–Co4 pairs at 2.43 Å and all of the Co3–Co3 pairs at 2.44 Å", "energy_meV_per_magnetic_atom": 57}, {"order": "spins opposed in all of the Co4–Co8 pairs at 2.41 Å, none of the Co2–Co6 pairs at 2.42 Å, all of the Co4–Co4 pairs at 2.43 Å and all of the Co3–Co3 pairs at 2.44 Å", "energy_meV_per_magnetic_atom": 71}]}, "ground_state": {"method": "r²SCAN", "program": "dft", "energy_above_hull_meV_per_atom": 73}, "notes_on_the_results": {"notes": ["By their coarse meshes of k-points, the list's energies can be several meV off.", "The polarisation is averaged over about 0.1 eV, and is negative since it favours the minority spin.", "This is the lowest state found from 48 collinear starts. The list's distances and energies, per Co, are from rougher runs with fewer k-points, on the structure relaxed from parallel spins. With the two compared states relaxed and with the full k-points, the best other state of this shape (spins opposed in none of the Co4–Co8 pairs at 2.41 Å, all of Co2–Co6 at 2.42 Å, none of Co4–Co4 at 2.43 Å and all of Co3–Co3 at 2.44 Å) lies 46 meV per Co higher. One opposed order ends in a cell of another shape, which differs from this one by a strain of up to 10%, and lies 19.9 meV per Co above this state. That isn't a coupling of the spins. The list leaves out further states, from +62 up."]}}